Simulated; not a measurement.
{"formula": "Na4Mn3PaSe8", "space_group": "R-3m", "property": "magnetic ground state among collinear orders", "method": {"name": "r²SCAN", "program": "dft", "known_error": "On metals of V to Ni other than oxides and halides in our tests, it told rightly whether a magnet has a net moment or is an antiferromagnet in 82 of 96, made strong magnets' net moments 14% too large on average, and gave moments to 13 of 22 that have no magnetic order. Its competing phases and elements may have used any of our builds. Put on one zero, their energies agreed within 0.13 meV per atom in nine of ten, but about one magnetic run in fifty ended in another state."}, "notes": ["The moments are spins alone, and a site's is that within a sphere whose radius is about 0.4 of its atom's shortest bond.", "A label such as Se1 counts that element's sites, in the structure's order.", "The values with spin–orbit coupling rest on a further run, with no atom moved and the spins started along c. All the others leave it out.", "The polarisation is averaged over about 0.1 eV.", "Few compounds of Pa have been made, so a missing competing phase is likelier than usual.", "Without a U, r²SCAN can turn an insulating sulfide or selenide with moments into a metal, as r²SCAN did GaV₄S₈ in our tests, though most such metals had no gap in HSE06 either.", "r²SCAN can give a metal moments that are too large, or that the real one lacks, and can choose the wrong order."], "caution": "Some of these results are doubtful; see the notes after them.", "values": {"magnetic_order": "ferromagnetic", "kind_of_order_is_decided_in_this_method": false, "net_moment_μB_per_formula_unit": 14.0, "magnetisation_T": 0.44, "site_moments_μB": {"Mn": 4.29, "Pa": 0.19, "Se1": -0.06}, "spin_polarisation_at_fermi_level_percent": 100, "whole_band_gap_of_the_insulating_spin_eV": 1.92, "with_spin_orbit": {"sizes_of_spin_moments_μB": {"Mn": 4.29, "Pa": 0.17}, "net_spin_moment_μB_per_formula_unit": 13.99}, "without_it_on_the_same_k_points": {"sizes_of_spin_moments_μB": {"Mn": 4.29, "Pa": 0.19}, "net_spin_moment_μB_per_formula_unit": 14.0}, "list_of_orders": [{"order": "parallel spins", "energy_meV_per_magnetic_atom": 0}, {"order": "spins opposed in none of the Mn–Mn pairs at 3.93 Å, none at 6.80 Å and all at 7.29 Å", "energy_meV_per_magnetic_atom": 0.9}, {"order": "spins opposed in 2/3 of the Mn–Mn pairs at 3.93 Å, 2/3 at 6.80 Å and 2/3 at 7.29 Å", "energy_meV_per_magnetic_atom": 22}, {"order": "spins opposed in 2/3 of the Mn–Mn pairs at 3.93 Å, 2/3 at 6.80 Å and 1/3 at 7.29 Å", "energy_meV_per_magnetic_atom": 23}]}, "structure": {"cell": {"a": 7.856, "c": 20.789}, "sites": [["Na", "3a", 0, 0, 0], ["Na", "9e", 0.5, 0, 0], ["Mn", "9d", 0.5, 0, 0.5], ["Pa", "3b", 0, 0, 0.5], ["Se", "6c", 0, 0, 0.2324], ["Se", "18h", 0.1646, 0.8354, 0.0915]], "relaxed_in": "r²SCAN", "starting_structure": "a calculated one from the Alexandria database"}, "ground_state": {"method": "r²SCAN", "program": "dft", "energy_above_hull_meV_per_atom": 17}, "notes_on_the_results": {"notes": ["By their coarse meshes of k-points, the list's energies can be several meV off.", "The magnetic order is undecided, since the lowest states are too close to rank with confidence. One of them has opposed spins and no net moment, and the values are for another.", "This is the lowest state found from six collinear starts. The list's distances and energies, per Mn, are from rougher runs with fewer k-points, on the structure relaxed from parallel spins. With the full k-points, and relaxed only where that promised a gain, the best other state lies 0.6 meV per Mn higher. The list leaves out further states, from +39 up.", "The ground state's Fermi level lies about 0.2 eV below a gap of about 0.7 eV, with 1 hole between them for every 16 atoms. It is a half-metal, with its gap in the minority spin."]}}